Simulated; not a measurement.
{"formula": "CsGaNpBr6", "space_group": "P312", "property": "Mössbauer parameters", "of": {"nucleus": "237Np"}, "method": {"name": "r²SCAN", "program": "dft", "known_error": "In our tests its isomer shifts missed 6 measured ones by 6 mm/s on average, of a range of 92."}, "notes": ["The parameters are for atoms at rest. They are calculated with harder PAW data than usual. Velocities are for the γ ray of 59.54 keV. They are calculated without the U, on the structure and in the magnetic order that r²SCAN+U gave. The coupling is eQVzz, for the ground level's tabulated quadrupole moment Q of +3886 mb (Stone, IAEA, INDC(NDS)-0833, 2021).", "The isomer shift is against NpAl₂, from the density at the nucleus by a straight line that is fitted to the measured shifts of 6 sites. So few sites, of which only one is in a metal, make the known error itself unsure. The one of Np(VI) was missed by 16 mm/s when it was left out of the fit. We haven't compared this nucleus's calculated couplings with measured ones.", "Spin–orbit coupling is left out, which can move the gradients at and beside Np. In our tests it moved some heavy elements' by next to nothing, and Bi's in Bi₂Se₃ by over half.", "The gradients are those of the magnetic state, whose order, uneven filling of the orbitals or slight distortion can give a site a gradient or an asymmetry that the structure's symmetry forbids.", "The remaining notes are on the crystal's structure and ground state.", "The ground state's moments on neptunium are the spins alone, without the orbital moments that spin–orbit coupling brings. The real moments on neptunium, and their order, may be quite different, or they may vanish.", "r²SCAN+U can choose the wrong magnetic order, or give one to a crystal that really has none."], "caution": "The crystal's structure or ground state is in some doubt; see the notes after the results.", "structure": {"cell": {"a": 7.759, "c": 7.652}, "sites": [["Cs", "1a", 0, 0, 0], ["Ga", "1d", "1/3", "2/3", 0.5], ["Np", "1f", "2/3", "1/3", 0.5], ["Br", "6l", 0.3855, 0.0289, 0.7083]], "relaxed_in": "r²SCAN+U (U = 1 eV on Np)", "starting_structure": "a calculated one from the Alexandria database"}, "values": {"sites": {"Np": {"isomer_shift_mm_per_s": -1, "quadrupole_coupling_mm_per_s": null}}}, "ground_state": {"method": "r²SCAN+U", "program": "dft", "energy_above_hull_meV_per_atom": 170, "magnetic_order": "ferromagnetic", "kind_of_order_is_decided_in_this_method": false}, "notes_on_the_results": {"notes": ["At Np the calculation gives a quadrupole coupling eQVzz of +3.25 mm/s, from Vzz = +1.66 along c and η = 0, with Vzz in 10²¹ V/m².", "No quadrupole coupling is given as a value, since the f shell may be partly filled, and this calculation can't be relied on for which of its orbitals are filled.", "No hyperfine field is given, since at Np it usually comes mostly from the 5f electrons' orbital moment, which needs spin–orbit coupling.", "The remaining notes are on the crystal's structure and ground state.", "The magnetic order is undecided, since the lowest states are too close to rank with confidence. The spins lie 7.7 Å or more apart and hardly couple, so they would be paramagnetic at all but the lowest temperatures.", "The gap depends on the order: in r²SCAN+U and on the same k-points, another state, with opposed spins and no net moment, has a gap that is 0.07 eV wider.", "The electrons with a U may settle in several states, and this is the lowest that a search found in this cell."]}, "run_times": {"this_property": ["r²SCAN single point, 2 runs (9 atoms, spin-polarised): 58 s (3×3×3 k-mesh) and 2.4 min (5×5×5 k-mesh) on 4 vCPUs (Intel Xeon).", "r²SCAN single point with electric field gradients (9 atoms, 5×5×5 k-mesh, spin-polarised, 800 eV cutoff): 94 s on 16 vCPUs (Intel Xeon).", "Together these used 39 vCPU-minutes."]}}